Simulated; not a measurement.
{"formula": "Ba6PtAs2", "space_group": "C2/m", "property": "plasma frequency and Fermi velocity", "method": {"name": "r²SCAN+rVV10", "program": "The DFT code and BoltzTraP2 26.3.1", "known_error": "In our tests on 28 metals, its plasma frequencies missed the measured ones by 13% in the median and were mostly too high, most of all in the magnets Fe and FeSn, at 1.7 and 2.6 times the measured."}, "notes": ["BoltzTraP2 interpolated the bands from 198 irreducible k-points. The sums over the Fermi surface are at 300 K, without spin–orbit coupling. The plasma frequency is Drude's, unscreened. All electrons are taken to have one mean free path λ, which isn't calculated. Correlations that make electrons heavier are left out.", "These are the figures of the magnetic order that is given, and can change much with that order."], "caution": "Some of these results are doubtful; see the notes after them.", "structure": {"cell": {"a": 20.665, "b": 4.685, "c": 9.39, "beta": 104.08}, "sites": [["Ba", "4i", 0.1559, 0, 0.0926], ["Ba", "4i", 0.1728, 0, 0.5731], ["Ba", "4i", 0.4937, 0, 0.7678], ["Pt", "2a", 0, 0, 0], ["As", "4i", 0.3341, 0, 0.6678]], "relaxed_in": "r²SCAN+rVV10", "starting_structure": "a calculated one from the Alexandria database"}, "values": {"plasma_frequency_eV": 1.03, "rms_fermi_velocity_1e5_m_per_s": 2.71, "resistivity_times_mean_free_path_1e-16_ohm_m2": 131, "lowest_plasma_frequency_eV": 0.72, "highest_plasma_frequency_eV": 1.25, "resistivity_times_mean_free_path_along_best_axis_1e-16_ohm_m2": 84.1, "resistivity_times_mean_free_path_along_worst_axis_1e-16_ohm_m2": 245}, "ground_state": {"method": "r²SCAN+rVV10", "program": "dft", "energy_above_hull_meV_per_atom": null, "magnetic_order": "antiferromagnetic"}, "notes_on_the_results": {"notes": ["The plasma frequency is 1.25 eV along b, 1.04 at 2° from c and 0.72 at 2° from the normal to the bc plane, with a root mean square of 1.03. On their own k-mesh, these sums have 0.27 states per eV and atom at the Fermi level.", "The resistivity times λ is 84.1 × 10⁻¹⁶ Ω m² along b, 145 along c and 245 normal to the bc plane, with a harmonic mean of 131.", "In this method it has few carriers, whose number rests on a slight overlap of the bands, so these figures are only rough.", "The remaining notes are on the crystal's structure and ground state.", "The spin density's absolute value adds up to 1.73 μB per formula unit, and the moments within atomic spheres, without their signs, to 0.09. Before it's relaxed, this state lies 12.3 meV per atom below the one without spin. Another pattern of the spins is too close in energy to rank, so the pattern is in doubt, and with it the bands near the Fermi level. DFT often gives a metal weak moments that the real one lacks, so this one's may not be real.", "The lowest ferrimagnetic state lies 3.2 meV per atom above this one, with the full k-points and before either is relaxed.", "The ground state leaves out spin–orbit coupling, which would change its few states at the Fermi level.", "A further run with spin–orbit coupling ended with markedly other moments than the ground state's, which may or may not be the coupling's doing.", "The energy above the hull has no value, since the competing phases weren't searched for spins that no one atom holds, which could lower them too. The crystal's state without spin lies at least 84 meV per atom above the hull, by our list of measured and predicted phases in the same method, and perhaps much more."]}, "run_times": {"this_property": ["r²SCAN+rVV10 single point with band energies, 5 runs (18 atoms, 135 k-points, spin-polarised): from 3.1 min (bands at 34 k-points) to 7.1 min (bands at 320 k-points) on 16 vCPUs (Intel Xeon), summing to 26 min.", "BoltzTraP2, band interpolation and Boltzmann transport, 3 runs (18 atoms, 16 bands): from 3 s (34 irreducible k-points) to 3 s (198 irreducible k-points) on 4 vCPUs (AMD EPYC), summing to 9 s.", "Together these used 6.9 vCPU-hours."]}}